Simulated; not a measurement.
{"formula": "CaZnSn", "space_group": "P6_3mc", "property": "surface energy and work function", "of": {"face": "(1 0 -1 2)", "terminations": ["Zn, with Sn at 0.51 Å and 2 Ca at 0.80 Å beneath it as cut", "Sn, with Zn at 0.51 Å and 2 Ca at 0.63 Å beneath it as cut"]}, "method": {"name": "r²SCAN on a slab", "program": "dft", "known_error": "In our r²SCAN tests, work functions were 0.2 eV too low on average and up to 0.7 (37 faces of 16 crystals), and five elements' mean surface energies within 21% of measurement; compounds' are untested."}, "notes": ["The surface stress is rough: in our test on one face of a metal, it went from 0.8 to 1.9 N/m with the mesh and the thickness.", "The cut breaks 11.7 Ca–Sn (3.16 to 3.42 Å), 11.7 Ca–Zn (3.04 to 3.57 Å), 7.8 Zn–Sn (2.77 to 3.09 Å) and 3.9 Ca–Ca (3.79 Å) bonds per nm², for the two new faces together.", "The slab's two sides differ, so its energy and stress are their means, and any pair of numbers is in the order of the terminations.", "The slab is bare and stoichiometric. A learned potential (PET-OMat) chose its cut and starting positions, from which r²SCAN relaxed it, with its middle held. A reconstruction may have been missed, and no other thickness was tried.", "The values leave out spin–orbit coupling."], "structure": {"cell": {"a": 4.644, "c": 7.579}, "sites": [["Ca", "2a", 0, 0, 0], ["Zn", "2b", "1/3", "2/3", 0.1882], ["Sn", "2b", "1/3", "2/3", 0.7802]], "relaxed_in": "r²SCAN", "starting_structure": "a measured one from the Crystallography Open Database", "slab": {"atoms": 30, "thickness_A": 13.8, "surface_cell": {"a": 4.64, "b": 11.05, "gamma": 90.0}}}, "values": {"mean_surface_energy_J_per_m2": 0.85, "work_function_eV": [3.6, 3.88], "mean_tensile_surface_stress_averaged_over_directions_N_per_m": 0.6, "outer_atoms_move_out_from_slab_middle_A": [{"Zn": -0.59}, {"Sn": 0.06}]}, "ground_state": {"method": "r²SCAN", "program": "dft", "energy_above_hull_meV_per_atom": 0, "magnetic_order": "none"}, "notes_on_the_results": {"notes": ["Another cut of this face gives 0.9 J/m², as the mean of its two sides."]}, "run_times": {"this_property": ["The learned potential PET-OMat, first guess at the structure, which DFT may not use (6 atoms): 9 s on 4 vCPUs (Intel Xeon).", "The learned potential PET-OMat, screening and relaxations of candidate slabs, 3 runs (at most 112 atoms): from 40 s (1 face) to 3.3 min (12 faces) on 16 vCPUs, summing to 5.1 min.", "r²SCAN relaxation in a fixed cell, 5 runs (cell with vacuum): from 16 s (12 atoms, 64 k-points, 5 steps) to 4.3 min (60 atoms, 16 k-points, 7 steps) on 16 vCPUs (AMD EPYC), summing to 8.1 min.", "r²SCAN single point, 4 runs: from 13 s (6 atoms, 1,296 k-points) to 82 s (6 atoms, 1,632 k-points) on 4 vCPUs (AMD EPYC), summing to 3.3 min.", "r²SCAN single point, 5 runs: from 51 s (12 atoms, 720 k-points) to 3.4 min (60 atoms, 30 k-points, cell with vacuum) on 16 vCPUs (AMD EPYC), summing to 7.7 min.", "Together these used 5.8 vCPU-hours.", "These runs were for 5 cuts of its faces together."]}}